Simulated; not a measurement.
{"reaction": "Ge(iPrCp)2 → Ge(iPrCp) + iPrCp", "what": "Loss of iPrCp from bis(isopropylcyclopentadienyl)germanium as a radical, in the gas", "ligands": {"iPrCp": "isopropylcyclopentadienyl"}, "about": "Each species is calculated as one uncharged molecule in vacuum, in its lowest form found, whatever its form in a real solid, liquid or vapour. Molecules are chosen to fill series, and some have never been made.", "series": ["Loss of iPrCp from M(iPrCp)2 as a radical, in the gas", "Loss of X from GeX2 as a radical, in the gas"], "method": {"program": "The DFT code, in Gaussian basis sets, with all electrons and scalar relativity (X2C).", "structures": "Shapes, conformers and spins were searched with the learned potential OrbMol-v2. The lowest few of each spin were then relaxed in PBE0-D3(BJ), which also gave the harmonic vibrations. That used x2c-TZVPPall on C and H, and the energies' basis on other atoms.", "energies": "Single points on those structures, each with a search for lower electronic states, in x2c-TZVPPall (quadruple zeta from K on) with added diffuse functions, and with no counterpoise correction. Open shells are unrestricted, and so is a singlet where that lowers it. Each species has the spin that is lowest in ωB97M-V, which is the main method. ωB97M(2) is a double hybrid.", "CCSD(T)": "On restricted Hartree–Fock orbitals, in x2c-TZVPPall, plus MP2's change on going to x2c-QZVPPall with added diffuse functions. Hf to Hg instead have cc-pwCVTZ-PP and cc-pwCVQZ-PP, with core potentials. The valence is correlated, with any shells just under it, and the rest is frozen. It isn't extrapolated to a complete basis.", "thermal_terms": "An ideal gas at 1 bar, of rigid rotors with PBE0-D3(BJ)'s unscaled harmonic vibrations. The entropy of modes under about 100 cm⁻¹ is damped by Grimme's formula. Only one conformer counts, so entropies and free energies of floppy molecules are rough. All the methods share these terms, and the spin–orbit shift.", "charges_and_bond_orders": "Intrinsic charges and spin populations come from the DFT code's own form of intrinsic atomic orbitals, and bond orders are Wiberg–Mayer indices in similar orbitals.", "spin_orbit_coupling": "Only degenerate radicals' first-order lowering is counted, from their PBE0 orbitals, or for a free atom from the DFT code's built-in PBE atom."}, "check_against_measurements": "This reaction counts as unchecked, as the check had too few cases like it. On 36 measured main-group bond enthalpies (nearly all to H, halogens or alkyls, and none of them to Ga or In), ωB97M-V is off by a mean of 10 kJ/mol (3.1%), and passes the marks that were set beforehand.", "check_of_the_search": "Of 139 random reactions that were searched again, with 2.5 times the effort and other random starts, 0 of 263 species and 2 of 32 saddles came out over 4 kJ/mol lower. The largest fall in a barrier was 41 kJ/mol (13%). The reaction enthalpies moved by a mean of 0.1 kJ/mol (0.04%). That leaves out 1 whose repeat hadn't ended.", "products_less_reactants": {"enthalpy_at_298_K_kJ_per_mol": {"ωB97M-V": 266.4, "PBE0-D3(BJ)": 263.0, "r²SCAN-D4": 248.4, "ωB97M(2)": 279.9, "CCSD(T)": 271.7}, "agreement": "The 5 values agree on its sign. They span 32 kJ/mol, or 12% of ωB97M-V's.", "its_parts_kJ_per_mol": {"ωB97M-V electronic energy": 277.0, "spin–orbit shift": 0.0, "PBE0-D3(BJ) zero-point energy": -10.8, "heating to 298 K": 0.2}, "PBE0-D3(BJ)_entropy_at_298_K_J_per_mol_K": 218, "ωB97M-V_Gibbs_energy_at_1_bar_kJ_per_mol": {"298 K": 201, "500 K": 154, "700 K": 108}, "D3(BJ)_dispersion's_part_of_PBE0's_value_kJ_per_mol": 24.4}, "the_broken_bond_in_PBE0-D3(BJ)": {"ligand": "iPrCp", "binds": "by 3 of its 5 possible donor atoms", "distances_Å": {"Ge–C": [2.315, 2.411, 2.544, 2.696, 2.757]}, "sum_of_those_bonds'_orders": 1.05, "ligand's_intrinsic_charge_e": -0.28, "ligand's_Bader_charge_e": -0.44, "electronic_energy_to_part_the_unrelaxed_fragments_kJ_per_mol": 309, "their_relaxation_afterwards_kJ_per_mol": {"the rest": -16, "the ligand": -19}}, "ceilings_on_the_rate": {"method": "A rough ceiling, as no path was searched: the equilibrium constant, times the rate at which the two products would rejoin if every collision of hard spheres 5 Å across did so, and at most kT/h. A barrier to rejoining, a change of spin or the need to line up makes the real rate lower, perhaps by powers of ten. It's the forward rate alone, in the high-pressure limit, so a small molecule at a reactor's pressure can be far slower, and a surface far faster. The rates aren't checked against measurements, and an error of 10 kJ/mol changes one 8-fold at 300 °C. The methods share their entropies, whose error can be tenfold too, and isn't in the spread.", "200 °C": {"log10_of_the_rate_per_s": {"ωB97M-V": -8.1, "PBE0-D3(BJ)": -7.7, "r²SCAN-D4": -6.1, "ωB97M(2)": -9.6, "CCSD(T)": -8.7}, "spread_across_methods_in_powers_of_ten": 3.5, "in_ωB97M-V": {"set_by": "the products' parting", "ΔH_kJ_per_mol": 265, "log10_of_the_prefactor_of_exp(−ΔH/RT)_per_s": 21.2}}, "300 °C": {"log10_of_the_rate_per_s": {"ωB97M-V": -2.9, "PBE0-D3(BJ)": -2.6, "r²SCAN-D4": -1.3, "ωB97M(2)": -4.1, "CCSD(T)": -3.4}, "spread_across_methods_in_powers_of_ten": 2.9, "in_ωB97M-V": {"set_by": "the products' parting", "ΔH_kJ_per_mol": 264, "log10_of_the_prefactor_of_exp(−ΔH/RT)_per_s": 21.1}}, "400 °C": {"log10_of_the_rate_per_s": {"ωB97M-V": 0.7, "PBE0-D3(BJ)": 1.0, "r²SCAN-D4": 2.1, "ωB97M(2)": -0.3, "CCSD(T)": 0.3}, "spread_across_methods_in_powers_of_ten": 2.4, "in_ωB97M-V": {"set_by": "the products' parting", "ΔH_kJ_per_mol": 263, "log10_of_the_prefactor_of_exp(−ΔH/RT)_per_s": 21.1}}}, "species": [{"species": "Ge(iPrCp)2", "name": "bis(isopropylcyclopentadienyl)germanium", "formula": "C16H22Ge", "spin": "singlet", "spins_tried": ["singlet", "triplet"], "starts_relaxed": {"by the learned potential": 42, "by DFT, until clearly higher": 6}, "in_PBE0-D3(BJ)": {"bonds_to_the_centre": [{"ligand": "iPrCp", "count": 1, "binds": "by 2 of its 5 possible donor atoms", "distances_Å": {"Ge–C": [2.333, 2.375, 2.588, 2.647, 2.757]}, "sum_of_those_bonds'_orders": 1.06, "ligand's_intrinsic_charge_e": -0.28}, {"ligand": "iPrCp", "count": 1, "binds": "by 3 of its 5 possible donor atoms", "distances_Å": {"Ge–C": [2.315, 2.411, 2.544, 2.696, 2.757]}, "sum_of_those_bonds'_orders": 1.05, "ligand's_intrinsic_charge_e": -0.28}], "angles_degrees": {"iPrCp–Ge–iPrCp": [113]}, "centre's_charge_e": {"intrinsic": 0.56, "Bader": 0.89}, "dipole_moment_D": 0.57, "highest_filled_level_eV": -5.94, "orbital_gap_eV": 5.52, "zero_point_energy_kJ_per_mol": 881.0, "entropy_at_298_K_J_per_mol_K": 574, "strongest_harmonic_infrared_bands_[cm⁻¹,km/mol]": [[788, 96], [804, 207], [842, 86], [3118, 150], [3129, 83]], "atoms_Å": "Ge 0.000 0.000 0.000; C 2.099 -0.911 -0.452; C 1.997 -1.391 0.881; C 2.806 -0.939 2.063; C 1.935 -0.697 3.292; C 3.650 0.290 1.757; C 1.018 -2.407 0.878; C 0.520 -2.561 -0.421; C 1.177 -1.634 -1.258; H 2.793 -0.165 -0.808; H 3.495 -1.759 2.307; H 2.550 -0.444 4.158; H 1.245 0.130 3.112; H 1.341 -1.576 3.546; H 4.346 0.109 0.937; H 3.016 1.137 1.483; H 4.233 0.581 2.633; H 0.676 -2.951 1.746; H -0.261 -3.241 -0.726; H 1.043 -1.521 -2.324; C -1.774 2.102 -0.187; C -0.667 2.553 0.555; C -0.713 3.135 1.940; C 0.668 3.480 2.476; C -1.454 2.223 2.914; C 0.482 2.350 -0.245; C 0.075 1.777 -1.482; C -1.332 1.628 -1.432; H -2.797 2.082 0.160; H -1.283 4.070 1.871; H 1.285 2.584 2.571; H 1.190 4.182 1.824; H 0.591 3.935 3.465; H -0.921 1.277 3.032; H -2.460 1.992 2.563; H -1.538 2.692 3.897; H 1.495 2.618 0.014; H 0.714 1.566 -2.326; H -1.950 1.211 -2.214"}}, {"species": "Ge(iPrCp)", "name": "(isopropylcyclopentadienyl)germanium", "formula": "C8H11Ge", "spin": "doublet", "⟨S²⟩_in_ωB97M-V": 0.754, "spins_tried": ["doublet", "quartet"], "starts_relaxed": {"by the learned potential": 66, "by DFT, until clearly higher": 6}, "in_PBE0-D3(BJ)": {"bonds_to_the_centre": [{"ligand": "iPrCp", "count": 1, "binds": "by 3 of its 5 possible donor atoms", "distances_Å": {"Ge–C": [2.155, 2.337, 2.38, 2.825, 2.836]}, "sum_of_those_bonds'_orders": 1.55, "ligand's_intrinsic_charge_e": -0.16}], "centre's_charge_e": {"intrinsic": 0.16, "Bader": 0.38}, "centre's_intrinsic_spin_population": 0.89, "dipole_moment_D": 0.82, "highest_filled_level_eV": -3.97, "orbital_gap_eV": 2.59, "zero_point_energy_kJ_per_mol": 439.1, "entropy_at_298_K_J_per_mol_K": 415, "strongest_harmonic_infrared_bands_[cm⁻¹,km/mol]": [[787, 27], [839, 37], [3044, 54], [3120, 51], [3128, 54]], "atoms_Å": "Ge 0.000 0.000 0.000; C -0.478 -2.407 1.421; C 0.663 -1.882 1.999; C 1.967 -2.570 2.263; C 2.237 -2.657 3.765; C 2.043 -3.945 1.620; C 0.417 -0.492 2.247; C -0.944 -0.207 1.926; C -1.452 -1.374 1.292; H -0.587 -3.405 1.024; H 2.754 -1.946 1.821; H 3.218 -3.098 3.956; H 2.210 -1.673 4.235; H 1.483 -3.280 4.251; H 1.891 -3.890 0.541; H 3.017 -4.400 1.805; H 1.283 -4.612 2.036; H 1.087 0.186 2.758; H -1.490 0.691 2.166; H -2.460 -1.491 0.922"}}, {"species": "iPrCp", "name": "isopropylcyclopentadienyl radical", "formula": "C8H11", "smiles": "CC(C)C1=CC=C[CH]1", "spin": "doublet", "⟨S²⟩_in_ωB97M-V": 0.766}], "run_times": ["search over shapes, conformers and spins, with the learned potential OrbMol-v2, 3 runs (19 to 39 atoms): 40 to 373 s each on 4 vCPUs (AMD EPYC).", "PBE0-D3(BJ) relaxations and vibrations, in the DFT code (39 atoms): 915 s on 16 vCPUs (AMD EPYC).", "single points in four functionals, with PBE0's charges and bond orders, in the DFT code (39 atoms): 369 s on 16 vCPUs (AMD EPYC).", "PBE0-D3(BJ) relaxations and vibrations, in the DFT code, 2 runs (19 to 20 atoms): 66 to 725 s each on 8 vCPUs (AMD EPYC).", "single points in four functionals, with PBE0's charges and bond orders, in the DFT code, 2 runs (19 to 20 atoms): 61 to 147 s each on 8 vCPUs (AMD EPYC).", "CCSD(T) in a triple-zeta basis, and MP2 in a quadruple-zeta one, in the DFT code, 2 runs (20 to 39 atoms): 63 to 130 s each on one H200.", "CCSD(T) in a triple-zeta basis, and MP2 in a quadruple-zeta one, in the DFT code, in which at least one calculation stopped for want of memory (19 atoms): 153 s on 16 vCPUs (AMD EPYC).", "CCSD(T) in a triple-zeta basis, and MP2 in a quadruple-zeta one, in the DFT code (19 atoms): 523 s on 32 vCPUs (AMD EPYC).", "PBE0-D3(BJ) single points of the two unrelaxed fragments, in the DFT code (20 atoms): 18 s on 16 vCPUs (AMD EPYC)."]}